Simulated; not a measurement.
{"formula": "RbBa4Sb3O", "space_group": "I4/mcm", "property": "Bader charges", "method": {"name": "r²SCAN+rVV10, with Bader's analysis of the density", "program": "our DFT code", "known_error": "In our tests on over 100 crystals, our DFT code's and VASP's mean charges of an element differed by 0.01 e in the median, and by about 0.3 e at most, in perchlorates, where our DFT code's match a calculation with all the electrons."}, "notes": ["Sites are numbered by element in the order of the structure's list, and are given only where an element's atoms differ by 0.05 e or more.", "A Bader charge is not an oxidation state: in a salt it's usually smaller, and in an alloy it also counts how the atoms share the space.", "Our own script averages the atoms' charges, and gives any maximum of the density on a bond between two like atoms of a non-metal or metalloid to those atoms.", "The values leave out spin–orbit coupling.", "The remaining notes are on the crystal's structure and ground state.", "Without spin–orbit coupling, a narrow gap in r²SCAN+rVV10 of a compound of Sb, Te, Hg or Tl can be too wide as well as too narrow."], "values": {"mean_charges_e": {"Rb": 0.69, "Ba": 1.32, "Sb": -1.51, "O": -1.45}, "charges_of_unlike_sites_e": {"Sb1": -1.92, "Sb2": -1.3}, "mean_basin_volumes_Å3": {"Rb": 28.5, "Ba": 30.6, "Sb": 53.3, "O": 19.3}}, "structure": {"cell": {"a": 8.954, "c": 16.461}, "sites": [["Rb", "4c", 0, 0, 0], ["Ba", "16l", 0.1577, 0.6577, 0.1549], ["Sb", "4a", 0, 0, 0.25], ["Sb", "8h", 0.3863, 0.8863, 0], ["O", "4b", 0, 0.5, 0.25]], "relaxed_in": "r²SCAN+rVV10", "starting_structure": "a calculated one from the Materials Project"}, "ground_state": {"method": "r²SCAN+rVV10", "program": "our DFT code", "energy_above_hull_meV_per_atom": 0, "magnetic_order": "none"}, "run_times": {"this_property": ["Our DFT code, r²SCAN+rVV10 single point with Bader charges (18 atoms, 75 k-points): 21 s on 16 vCPUs (AMD EPYC)."]}}